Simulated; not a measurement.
{"material": "amorphous Al₀.₆Si₀.₄O₁.₇ on InAs", "family": "amorphous insulators on silicon, germanium and other cubic channels", "design": {"channel": "InAs", "host": "Al", "guest": "Si", "share": 0.4, "nitrogen": 0}, "what": "one cell of amorphous Al₀.₆Si₀.₄O₁.₇", "formula": "Al26O73Si17", "method": "Quenched from the melt with the learned potential PET-MAD, which also gave the vibrations, and relaxed with its cell in r²SCAN (our DFT code). The gap with vibrations is from one snapshot, so its difference from the gap at rest is noisy. A gap is at Γ. It passes over one filled level for every 20 anions, and up to as many empty ones that are spread over fewer than ten atoms. The optical permittivity is from r²SCAN in VASP.", "check_against_measurements": {"summary": "This method failed its check, against internal photoemission from one group on 12 channels and photoemission from seven groups on silicon. Between channels, a change in the insulator's conduction edge over the channel's valence edge was 0.68 eV off (root mean square), where 0.5 was allowed and predicting no change gives 0.70. A change of insulator was 0.69 eV off for electrons, against 0.64, and 0.87 for holes, against 0.92. Without silica, both were about twice as far off as predicting no change. Against internal photoemission, the conduction edges of insulators other than silica lay 0.5 eV too low on silicon, on average, and 0.5 eV too high on germanium. Barriers for holes were 0.7 eV too high on average, and Al₂O₃'s and HfO₂'s on silicon 0.9 to 2.3 eV too high. Nine of the alloy channels weren't compared, SiGe among them. The channel's gap, which the barrier for electrons subtracts, is unchecked, as are the density, the permittivity and the bonds.", "properties": {}}, "caveats": ["By our own rule, a cell is partly crystallised if its cations' strongest Bragg peak is over half a perfect crystal's. Glassy ones have 0.15 to 0.4 of it, and some lie between.", "The hybrid's gaps of these glasses can miss those of real films by about 2 eV either way. Silica's is 9.9 eV against a measured 8.9 (Afanas'ev and Stesmans, 2000)."], "quench_ps": 13.8, "partly_crystallised": false, "density_g_cm3": 2.478, "optical_permittivity_zz": 2.345, "gap_ev": {"r2scan": 5.022, "hse06": 6.112, "dielectric_dependent_pbe0": 8.668, "dielectric_dependent_pbe0_with_vibrations": 8.365}, "cations": {"Al": {"anions_around": 4.192, "median_bond_angstrom": 1.789}, "Si": {"anions_around": 4.0, "median_bond_angstrom": 1.618}}, "largest_force_left_ev_angstrom": 0.043, "structure_from_learned_potential": {"lattice_angstrom": [[11.64, 0.0, 0.0], [0.0, 11.64, 0.0], [0.0, 0.0, 11.64]], "sites_fractional": [["O", 0.2405, 0.813, 0.4198], ["O", 0.2096, 0.2966, 0.8443], ["O", 0.5197, 0.3534, 0.0443], ["O", 0.856, 0.1144, 0.0367], ["O", 0.6528, 0.9927, 0.0036], ["O", 0.8634, 0.0256, 0.2546], ["O", 0.9259, 0.8368, 0.4039], ["Si", 0.0253, 0.5041, 0.2946], ["O", 0.6821, 0.1396, 0.1733], ["O", 0.5658, 0.567, 0.4832], ["O", 0.6725, 0.7188, 0.9016], ["O", 0.0557, 0.8838, 0.2037], ["O", 0.6911, 0.3611, 0.8346], ["O", 0.2688, 0.4515, 0.6522], ["Al", 0.0509, 0.2963, 0.5635], ["O", 0.2354, 0.3743, 0.0957], ["Si", 0.1599, 0.5241, 0.607], ["Al", 0.1965, 0.413, 0.9619], ["O", 0.1494, 0.4565, 0.3145], ["O", 0.3179, 0.027, 0.5216], ["O", 0.9914, 0.243, 0.4242], ["Si", 0.2714, 0.1301, 0.5954], ["Si", 0.4993, 0.2532, 0.668], ["Al", 0.4017, 0.5989, 0.9344], ["Si", 0.3667, 0.9676, 0.1531], ["O", 0.7798, 0.6148, 0.1688], ["Al", 0.2429, 0.365, 0.2423], ["O", 0.0789, 0.4955, 0.9221], ["O", 0.4248, 0.8296, 0.1747], ["Al", 0.902, 0.6976, 0.4407], ["Al", 0.9553, 0.6181, 0.7159], ["Al", 0.3178, 0.3855, 0.7731], ["O", 0.8841, 0.2479, 0.2178], ["O", 0.7568, 0.4462, 0.5845], ["Si", 0.1161, 0.1694, 0.3828], ["O", 0.3139, 0.4843, 0.8901], ["Al", 0.3258, 0.9343, 0.4078], ["O", 0.0794, 0.0399, 0.3774], ["O", 0.5725, 0.1475, 0.7157], ["O", 0.5817, 0.4988, 0.26], ["Si", 0.7063, 0.1067, 0.6848], ["O", 0.9595, 0.3132, 0.9527], ["Al", 0.7823, 0.0207, 0.9373], ["O", 0.7577, 0.2858, 0.398], ["O", 0.0079, 0.6421, 0.3303], ["Al", 0.9755, 0.7906, 0.956], ["O", 0.47, 0.8669, 0.3964], ["O", 0.9902, 0.5048, 0.1595], ["O", 0.5315, 0.8803, 0.6922], ["Si", 0.5331, 0.8406, 0.2737], ["Al", 0.3349, 0.697, 0.1316], ["Al", 0.4799, 0.4456, 0.1516], ["Al", 0.7894, 0.7873, 0.8429], ["O", 0.673, 0.5841, 0.719], ["O", 0.0642, 0.4403, 0.5518], ["O", 0.2026, 0.6054, 0.5023], ["O", 0.7697, 0.069, 0.8005], ["Si", 0.5967, 0.6344, 0.8258], ["O", 0.1031, 0.8661, 0.9666], ["O", 0.4207, 0.5779, 0.0948], ["Al", 0.7153, 0.5977, 0.5516], ["Al", 0.2511, 0.8473, 0.9239], ["O", 0.7739, 0.6197, 0.4062], ["O", 0.368, 0.2238, 0.6289], ["O", 0.6451, 0.7622, 0.5411], ["O", 0.8558, 0.8851, 0.9416], ["Al", 0.7563, 0.446, 0.7363], ["Al", 0.4748, 0.507, 0.3719], ["O", 0.3911, 0.7327, 0.5714], ["O", 0.8774, 0.65, 0.5883], ["O", 0.1962, 0.2308, 0.2941], ["O", 0.8593, 0.5207, 0.9823], ["O", 0.6168, 0.9347, 0.2239], ["Si", 0.2949, 0.6979, 0.4686], ["O", 0.2716, 0.9484, 0.0531], ["Al", 0.5182, 0.7172, 0.4673], ["O", 0.467, 0.0533, 0.1144], ["Si", 0.6556, 0.8727, 0.6326], ["O", 0.3183, 0.7241, 0.9814], ["O", 0.9194, 0.4348, 0.352], ["Si", 0.8219, 0.1284, 0.1765], ["O", 0.5929, 0.7223, 0.3052], ["O", 0.3115, 0.9978, 0.2728], ["O", 0.5584, 0.3172, 0.5618], ["Si", 0.1239, 0.1911, 0.7877], ["O", 0.2049, 0.6936, 0.193], ["Si", 0.8919, 0.5833, 0.0999], ["O", 0.3917, 0.6401, 0.3804], ["O", 0.9022, 0.4783, 0.7769], ["Al", 0.1169, 0.9675, 0.0904], ["O", 0.4639, 0.6813, 0.8012], ["Al", 0.5635, 0.3787, 0.9057], ["O", 0.6904, 0.0015, 0.5906], ["O", 0.3887, 0.4128, 0.2796], ["O", 0.0725, 0.1048, 0.1071], ["O", 0.1008, 0.6079, 0.6989], ["O", 0.2065, 0.1045, 0.7141], ["Al", 0.6893, 0.6046, 0.2832], ["Al", 0.9727, 0.9487, 0.3213], ["Si", 0.881, 0.3027, 0.3459], ["Al", 0.7063, 0.3128, 0.534], ["O", 0.7698, 0.213, 0.624], ["Al", 0.9958, 0.1763, 0.0013], ["O", 0.0358, 0.2526, 0.7013], ["O", 0.464, 0.3369, 0.7822], ["Si", 0.9523, 0.4432, 0.9102], ["O", 0.7604, 0.8341, 0.7111], ["O", 0.2978, 0.8591, 0.7873], ["O", 0.5453, 0.5319, 0.9072], ["Si", 0.6058, 0.0342, 0.1238], ["Al", 0.0666, 0.7331, 0.2133], ["O", 0.9691, 0.7052, 0.0841], ["O", 0.1718, 0.2011, 0.5152], ["Al", 0.4105, 0.7996, 0.714], ["O", 0.0626, 0.1162, 0.8825], ["O", 0.9256, 0.7117, 0.8351]]}, "structure_after_r2scan": {"lattice_angstrom": [[11.609, 0.027, -0.128], [0.027, 11.73, -0.095], [-0.128, -0.095, 11.549]], "sites_fractional": [["O", 0.2401, 0.8151, 0.4212], ["O", 0.2125, 0.2969, 0.8425], ["O", 0.5223, 0.3554, 0.0432], ["O", 0.8533, 0.1143, 0.0342], ["O", 0.6523, 0.9872, 0.0054], ["O", 0.8653, 0.0261, 0.252], ["O", 0.9283, 0.8355, 0.3998], ["Si", 0.0244, 0.5034, 0.2954], ["O", 0.681, 0.1373, 0.1747], ["O", 0.5659, 0.5685, 0.485], ["O", 0.6731, 0.7222, 0.9023], ["O", 0.057, 0.8832, 0.2039], ["O", 0.6937, 0.3645, 0.8335], ["O", 0.2708, 0.453, 0.6505], ["Al", 0.0542, 0.3004, 0.5611], ["O", 0.2409, 0.3724, 0.0955], ["Si", 0.1615, 0.5269, 0.6074], ["Al", 0.2007, 0.4119, 0.9611], ["O", 0.1491, 0.4548, 0.3149], ["O", 0.3221, 0.0307, 0.5219], ["O", 0.9925, 0.2451, 0.4214], ["Si", 0.2725, 0.1332, 0.5947], ["Si", 0.5, 0.2567, 0.6678], ["Al", 0.4017, 0.5987, 0.9345], ["Si", 0.3666, 0.9664, 0.1536], ["O", 0.777, 0.6149, 0.1657], ["Al", 0.2432, 0.3637, 0.2432], ["O", 0.0796, 0.4915, 0.9252], ["O", 0.4235, 0.8293, 0.1745], ["Al", 0.9016, 0.6989, 0.4412], ["Al", 0.9572, 0.6153, 0.7176], ["Al", 0.3194, 0.3839, 0.7709], ["O", 0.8826, 0.248, 0.2154], ["O", 0.7552, 0.4456, 0.5838], ["Si", 0.1159, 0.1707, 0.3799], ["O", 0.315, 0.4834, 0.8894], ["Al", 0.3261, 0.9345, 0.4089], ["O", 0.0806, 0.0417, 0.3769], ["O", 0.5702, 0.1491, 0.7147], ["O", 0.5806, 0.4992, 0.2604], ["Si", 0.7028, 0.1059, 0.6838], ["O", 0.956, 0.3121, 0.953], ["Al", 0.7793, 0.0163, 0.9373], ["O", 0.7585, 0.2865, 0.3972], ["O", 0.0083, 0.6407, 0.3326], ["Al", 0.9744, 0.7883, 0.9597], ["O", 0.4703, 0.8661, 0.3983], ["O", 0.9876, 0.5033, 0.1592], ["O", 0.5354, 0.8767, 0.7], ["Si", 0.5331, 0.8401, 0.2752], ["Al", 0.3324, 0.6954, 0.1325], ["Al", 0.4768, 0.4444, 0.1516], ["Al", 0.7902, 0.785, 0.8418], ["O", 0.6742, 0.5858, 0.7207], ["O", 0.0649, 0.4434, 0.55], ["O", 0.2024, 0.6099, 0.5051], ["O", 0.7659, 0.0676, 0.8012], ["Si", 0.5966, 0.6353, 0.8276], ["O", 0.1018, 0.8629, 0.9667], ["O", 0.4186, 0.5769, 0.096], ["Al", 0.7164, 0.5972, 0.5499], ["Al", 0.2492, 0.845, 0.9239], ["O", 0.7734, 0.6213, 0.4047], ["O", 0.3656, 0.2302, 0.6317], ["O", 0.6455, 0.7625, 0.5414], ["O", 0.8561, 0.8836, 0.943], ["Al", 0.7561, 0.449, 0.7364], ["Al", 0.4751, 0.5083, 0.3723], ["O", 0.3928, 0.7351, 0.5725], ["O", 0.8786, 0.6496, 0.5886], ["O", 0.1952, 0.2307, 0.2918], ["O", 0.8584, 0.52, 0.9793], ["O", 0.6172, 0.9327, 0.2271], ["Si", 0.2943, 0.7, 0.4693], ["O", 0.2702, 0.9472, 0.0522], ["Al", 0.5175, 0.7174, 0.4675], ["O", 0.4666, 0.0502, 0.1157], ["Si", 0.6558, 0.872, 0.6345], ["O", 0.3159, 0.722, 0.9813], ["O", 0.9183, 0.4355, 0.3508], ["Si", 0.8215, 0.128, 0.1746], ["O", 0.5901, 0.7208, 0.3044], ["O", 0.3115, 0.9971, 0.2736], ["O", 0.5575, 0.3161, 0.5599], ["Si", 0.1248, 0.1928, 0.7853], ["O", 0.2035, 0.693, 0.1943], ["Si", 0.89, 0.5832, 0.0992], ["O", 0.3901, 0.6407, 0.3807], ["O", 0.9043, 0.4771, 0.775], ["Al", 0.1164, 0.9658, 0.0911], ["O", 0.4627, 0.6803, 0.8025], ["Al", 0.568, 0.3825, 0.9065], ["O", 0.6837, 0.9997, 0.5898], ["O", 0.3891, 0.4123, 0.2815], ["O", 0.0705, 0.102, 0.104], ["O", 0.1034, 0.6083, 0.7027], ["O", 0.2074, 0.106, 0.7117], ["Al", 0.6876, 0.6051, 0.2797], ["Al", 0.9738, 0.9486, 0.3205], ["Si", 0.8803, 0.3045, 0.344], ["Al", 0.7059, 0.3111, 0.5334], ["O", 0.7665, 0.2092, 0.6227], ["Al", 0.993, 0.1748, 0.9981], ["O", 0.0371, 0.2556, 0.6977], ["O", 0.4679, 0.3415, 0.7819], ["Si", 0.9524, 0.4407, 0.9103], ["O", 0.7654, 0.8371, 0.7107], ["O", 0.2982, 0.8586, 0.7887], ["O", 0.5482, 0.5348, 0.9098], ["Si", 0.6059, 0.03, 0.1261], ["Al", 0.0661, 0.7336, 0.2181], ["O", 0.967, 0.7039, 0.0872], ["O", 0.1739, 0.2044, 0.5133], ["Al", 0.4119, 0.7999, 0.7174], ["O", 0.0626, 0.1197, 0.8782], ["O", 0.925, 0.708, 0.8374]]}, "run_times": ["r²SCAN and HSE06 on the channel's crystal in our DFT code (8 atoms): 52 s on 16 vCPUs (AMD EPYC).", "melt, quench and vibrations of the glass with PET-MAD, 6 runs (116 atoms): 2,317 to 2,415 s each on 4 vCPUs (AMD EPYC).", "r²SCAN relaxation of the glass in our DFT code, 6 runs (116 atoms): 118 to 211 s each on 16 vCPUs (AMD EPYC, Intel Xeon).", "levels of the glass in our DFT code, once with HSE06 and twice with dielectric-dependent PBE0, 6 runs (116 atoms): 167 to 314 s each on 16 vCPUs (AMD EPYC, Intel Xeon).", "melt and quench of the insulator on the channel with PET-MAD, 10 runs (281 atoms): 688 to 1,924 s each on 16 vCPUs (AMD EPYC, Intel Xeon).", "r²SCAN relaxation of the stack in our DFT code, 10 runs (281 atoms): 250 to 526 s each on 16 vCPUs (AMD EPYC, Intel Xeon)."]}